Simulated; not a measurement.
{"formula": "KPrP4O12", "space_group": "C2/c", "property": "elastic stiffness", "method": {"name": "r²SCAN, from the stresses under strains of about 1% with the atoms relaxed, at 0 K", "program": "our DFT code", "known_error": "In our tests of r²SCAN on semiconductors and insulators without moments, the bulk modulus was typically 6% from the measured one (167 crystals), and the shear modulus 4%, mostly too high (57)."}, "notes": ["The constants are the independent ones, in Voigt's notation, with x along a and y in the plane of a and b.", "The first three moduli are a polycrystal's, as Hill's means of Reuss's and Voigt's bounds, and they give the sound speeds and the Debye temperature. The hydrostatic bulk modulus is a single crystal's, in the limit of zero pressure. The minimum conductivity is Cahill's estimate of what vibrations alone would carry in the same solid fully disordered, at high temperature, and isn't the crystal's.", "An elastically stable crystal can still have unstable vibrations.", "With 4f held in the core, any softening from those electrons' order or their response to a strain is left out. In our tests on 19 such crystals of trivalent lanthanides, eight of them elements, the bulk modulus was typically 4% from the measured one.", "The remaining notes are on the crystal's structure and ground state.", "Pr is calculated as trivalent, with its 4f electrons held in the core, so their moment and levels are left out. Its PAW file is pslibrary's, regenerated with an added f projector that was set by agreement with VASP.", "Pr's filled 4f level can really lie above the anions' bands, and narrow the gap greatly.", "The gap in r²SCAN is usually too narrow, unless a real 4f level lies inside it."], "structure": {"cell": {"a": 7.928, "b": 12.493, "c": 10.704, "beta": 110.31}, "sites": [["K", "4e", 0, 0.1838, 0.25], ["Pr", "4e", 0, 0.8797, 0.25], ["P", "8f", 0.0412, 0.3293, 0.0016], ["P", "8f", 0.2156, 0.4779, 0.4414], ["O", "8f", 0.0619, 0.2458, 0.5941], ["O", "8f", 0.0705, 0.427, 0.9163], ["O", "8f", 0.0897, 0.375, 0.4248], ["O", "8f", 0.1562, 0.016, 0.4188], ["O", "8f", 0.208, 0.2976, 0.1123], ["O", "8f", 0.2182, 0.0231, 0.6719]], "relaxed_in": "r²SCAN", "starting_structure": "a calculated one from the Materials Project"}, "values": {"bulk_modulus_GPa": 29.9, "shear_modulus_GPa": 26.0, "young_modulus_GPa": 60.4, "poisson_ratio": 0.16, "elastically_stable": true, "elastic_constants_GPa": {"C11": 76.7, "C12": 0.1, "C13": 11.5, "C22": 52.7, "C23": 21.2, "C33": 83.6, "C44": 26.1, "C55": 27.4, "C66": 22.8, "C15": -2.1, "C25": 3.2, "C35": -0.7, "C46": 7.9}, "density_g_per_cm3": 3.31, "hydrostatic_bulk_modulus_GPa": 28.8, "bulk_modulus_bounds_GPa": [28.8, 31.0], "shear_modulus_bounds_GPa": [24.7, 27.3], "universal_anisotropy_index": 0.59, "bulk_over_shear_modulus": 1.15, "young_moduli_along_x_y_z_GPa": [74.8, 46.8, 73.3], "linear_compressibilities_along_x_y_z_per_TPa": [12.1, 16.6, 6.1], "longitudinal_sound_speed_km_per_s": 4.41, "transverse_sound_speed_km_per_s": 2.8, "mean_sound_speed_km_per_s": 3.08, "debye_temperature_K": 382, "minimum_lattice_thermal_conductivity_W_per_m_K": 0.97}, "ground_state": {"method": "r²SCAN", "program": "our DFT code", "energy_above_hull_meV_per_atom": 0, "magnetic_order_without_4f_moments": "none"}, "run_times": {"this_property": ["Our DFT code, r²SCAN relaxation in a fixed cell for the elastic constants, 9 runs (36 atoms, 45 k-points): from 31 s (6 steps) to 87 s (7 steps) on 16 vCPUs (Intel Xeon), summing to 7.7 min."]}}